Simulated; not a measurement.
{"formula": "Sc3Fe", "space_group": "Immm", "property": "magnetocrystalline anisotropy and orbital moments", "method": {"name": "r²SCAN with spin–orbit coupling, in the projected form, by second variation, summed by tetrahedra", "program": "dft", "known_error": "On 20 ferromagnetic metals in our tests, given their measured structures and orders, it had the measured easy direction for 16 and the anisotropy constant within a factor of two for 10, but another order can reverse its sign. r²SCAN has no unique form for spins that can tilt. On 60 random magnets with small cells, in the DFT code but with smearing, older PAW data and coarser k-meshes, the spin–orbit part in its multicollinear form, which we trust less, differed from the projected form's by a median of 21%, and had the other sign for 6. In the projected form, second variation came within 10% of self-consistent runs for 56 of the 58 of those that had both."}, "notes": ["In the calculated order, spins are parallel out to 3.29 Å, and opposed in all of the Fe–Fe pairs at 5.01 Å and in half at 5.82 Å. The real crystal's pattern can be another.", "The anisotropy is for 0 K, and includes the dipolar energy. We haven't tested the orbital moments against measurements.", "An element's sites are numbered as they come in the structure.", "The remaining notes are on the crystal's structure and ground state.", "r²SCAN puts the magnetic metals Cr, Fe and Co too low in energy beside many of their compounds, so one that has been made can seem unstable, most of all where that element is among its competing phases.", "r²SCAN can give a metal moments that are too large, or that the real one lacks, and can choose the wrong order."], "caution": "The crystal's structure or ground state is in some doubt; see the notes after the results.", "values": {"anisotropy_constant_MJ_per_m3": 0.19, "anisotropy_energy_meV_per_magnetic_atom": 0.099, "easy_axis": "a", "hard_axis": "[0 1 0.91]", "direction_is_clear_of_the_k_point_error": true, "orbital_moments_μB": {"spins along a": {"Sc2": -0.002, "Fe": 0.047}, "spins along [0 1 −0.28]": {"Sc2": -0.006, "Fe": 0.041}}}, "structure": {"cell": {"a": 3.286, "b": 5.006, "c": 9.978}, "sites": [["Sc", "2a", 0, 0, 0], ["Sc", "4j", 0.5, 0, 0.2963], ["Fe", "2c", 0.5, 0.5, 0]], "relaxed_in": "r²SCAN", "starting_structure": "a calculated one from the Alexandria database"}, "ground_state": {"method": "r²SCAN", "program": "dft", "energy_above_hull_meV_per_atom": 123, "magnetic_order": "antiferromagnetic"}, "notes_on_the_results": {"notes": ["Spin–orbit coupling is added to the collinear state by second variation. In r²SCAN the spin moments within atomic spheres are Sc2 ±0.34, Fe ±2.04 μB. The magnetic atoms are taken to be those of Fe.", "The easiest direction is a. Spins along [0 1 −0.28] cost 0.099 meV per magnetic atom more, and along [0 1 0.91], the hardest, 0.207. The barrier between the first two is K = 0.192 MJ/m³, to within about 0.004 from the k-points and how they are summed. The order has less symmetry than the crystal, and this is for the domain whose spins are reversed by the shortest step along [1 1 −1] and kept by that along [111].", "In meV per magnetic atom, the energy along [0 1 −0.28] less that along a is made of +0.100 from spin–orbit coupling in second variation with smearing, −0.004 from removing the smearing and +0.003 from the dipolar fields between the atoms (without a sample's shape). Half the change in each element's spin–orbit energy is Sc +0.004, Fe +0.095. That splits what two elements cause together equally between them, and would add up to the first part if second order were exact.", "Orbital moments are means over a site's atoms, projected on orthogonalised (Löwdin) atomic orbitals, in second variation, and positive where parallel to the atom's spin.", "The dipolar part is summed over the spin density of the run without spin–orbit coupling. It leaves out each atom's field on itself, taking an atom to be all the points that lie nearest to it. With touching spheres as the atoms, it would be +0.000 meV per magnetic atom, in place of +0.003.", "In its projected form, r²SCAN sees the spin density only along the direction that is being tested, so a tilt of the spins away from that direction has no exchange field.", "The finest k-mesh has 1,800 points. The directions' energies are summed on it by tetrahedra, which have no smearing but converge more slowly with the k-mesh. The density, the spin and orbital moments and the elements' shares have a Gaussian smearing of 0.1 eV. The PAW data and the cutoff, of 561 eV, are the defaults of the DFT code.", "The remaining notes are on the crystal's structure and ground state.", "Another structure of this formula, one built by analogy in space group Pnma, lies 27 meV per atom below the crystal.", "In its magnetic order, a distortion strains the crystal by up to 0.7% and shifts atoms by up to 0.02 Å, which is averaged out in the structure that is given."]}, "run_times": {"this_property": ["r²SCAN single point (8 atoms, 225 k-points, spin-polarised): 1.7 min on 4 vCPUs (Intel Xeon).", "NumPy and SciPy, dipolar sum over the spin density: 8 s on 4 vCPUs (Intel Xeon).", "r²SCAN single point with force-theorem magnetic anisotropy, continued from the converged state (8 atoms, 225 k-points, 1,800-point k-mesh for the non-self-consistent bands, spin-polarised): 9.8 min on 4 vCPUs (Intel Xeon).", "Together these used 46 vCPU-minutes."]}}